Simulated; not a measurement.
{"reaction": "Nb(NtBu)(NEt2)3 + H2O → Nb(NtBu)(NEt2)2(OH) + HNEt2", "what": "Exchange of NEt2 in (tert-butylimido)tris(diethylamido)niobium (TBTDEN) with H2O, in the gas", "ligands": {"NtBu": "tert-butylimido", "NEt2": "diethylamido", "OH": "hydroxo"}, "about": "Each species is calculated as one uncharged molecule in vacuum, in its lowest form found, whatever its form in a real solid, liquid or vapour. Molecules are chosen to fill series, and some have never been made.", "series": ["Exchange of NEt2 in Nb(NtBu)(NEt2)3 with a co-reactant, in the gas"], "method": {"program": "The DFT code, in Gaussian basis sets, with all electrons and scalar relativity (X2C).", "structures": "Shapes, conformers and spins were searched with the learned potential OrbMol-v2. The lowest few of each spin were then relaxed in PBE0-D3(BJ), which also gave the harmonic vibrations. That used x2c-TZVPPall on C and H, and the energies' basis on other atoms.", "energies": "Single points on those structures, each with a search for lower electronic states, in x2c-TZVPPall (quadruple zeta from K on) with added diffuse functions, and with no counterpoise correction. Open shells are unrestricted, and so is a singlet where that lowers it. Each species has the spin that is lowest in ωB97M-V, which is the main method. ωB97M(2) is a double hybrid.", "thermal_terms": "An ideal gas at 1 bar, of rigid rotors with PBE0-D3(BJ)'s unscaled harmonic vibrations. The entropy of modes under about 100 cm⁻¹ is damped by Grimme's formula. Only one conformer counts, so entropies and free energies of floppy molecules are rough. All the methods share these terms, and the spin–orbit shift.", "charges_and_bond_orders": "Intrinsic charges and spin populations come from the DFT code's own form of intrinsic atomic orbitals, and bond orders are Wiberg–Mayer indices in similar orbitals.", "spin_orbit_coupling": "Its shift is that of self-consistent two-component PBE0, in a triple-zeta basis with spin–orbit core potentials on heavy atoms. A light degenerate radical has its first-order lowering instead, and a free F, Cl or Br atom has its hydride's shift plus that lowering (an atom's from the DFT code's built-in PBE atom)."}, "check_against_measurements": "This reaction counts as unchecked, as the check had too few cases like it. On 30 measured exchange enthalpies (nearly all the mean, per ligand, of replacing all of a centre's halides, methyls or hydrides with HF or water), ωB97M-V is off by a mean of 5 kJ/mol (11%), and passes the marks that were set beforehand.", "check_of_the_search": "Of 139 random reactions that were searched again, with 2.5 times the effort and other random starts, 0 of 263 species and 2 of 32 saddles came out over 4 kJ/mol lower. The largest fall in a barrier was 41 kJ/mol (13%). The reaction enthalpies moved by a mean of 0.1 kJ/mol (0.04%). That leaves out 1 whose repeat hadn't ended.", "products_less_reactants": {"enthalpy_at_298_K_kJ_per_mol": {"ωB97M-V": -51.4, "PBE0-D3(BJ)": -46.8, "r²SCAN-D4": -53.8, "ωB97M(2)": -47.1}, "agreement": "The 4 values agree on its sign. They span 7 kJ/mol, or 14% of ωB97M-V's.", "its_parts_kJ_per_mol": {"ωB97M-V electronic energy": -53.3, "spin–orbit shift": 0.0, "PBE0-D3(BJ) zero-point energy": 6.3, "heating to 298 K": -4.4}, "PBE0-D3(BJ)_entropy_at_298_K_J_per_mol_K": 42, "ωB97M-V_Gibbs_energy_at_1_bar_kJ_per_mol": {"298 K": -64, "500 K": -75, "700 K": -86}, "D3(BJ)_dispersion's_part_of_PBE0's_value_kJ_per_mol": 24.9}, "barrier": {"path": "One step, in the reactant's spin, in which one molecule of the co-reactant binds to the centre, and passes a hydrogen to the leaving ligand's donor atom. No other mechanism was searched, and one may be faster. Any complex of the two reactants isn't calculated here. Where a Lewis acid meets a base such as NH3 or H2O, the barrier from their complex can be higher by 100 kJ/mol or more.", "search": "It's the lowest found in 48 tries with the learned potential OrbMol-v2, refined in PBE0-D3(BJ). Only the potential's own saddle, which lies close by, was followed downhill to both sides.", "check_against_measurements": "This kind of step is unchecked, as the check had no such case. A check on 9 measured activation energies (of β-hydride elimination from alkyls of B, Al and Ga, and of the decay of SiH4, Si2H6 and GeH4) missed its marks, as only 5 gave a saddle in PBE0. With ωB97M-V added for such saddles, 9 of the same cases give one, and ωB97M-V is off by a mean of 10 kJ/mol (6.3%), and most on Si2H6, whose saddle lies under its products. Its changes between like molecules are 83% off, and too few are clear for a verdict.", "notes": ["The saddle lies below the separate reactants, which first bind to each other."], "from_the_separate_reactants_to_the_saddle_without_tunnelling": {"enthalpy_at_298_K_kJ_per_mol": {"ωB97M-V": -8.6, "PBE0-D3(BJ)": -8.6, "r²SCAN-D4": -17.2, "ωB97M(2)": -8.7}, "agreement": "The 4 values agree on its sign. They span 9 kJ/mol, or 102% of ωB97M-V's.", "its_parts_kJ_per_mol": {"ωB97M-V electronic energy": -4.7, "spin–orbit shift": 0.0, "PBE0-D3(BJ) zero-point energy": 3.4, "heating to 298 K": -7.2}, "PBE0-D3(BJ)_entropy_at_298_K_J_per_mol_K": -179, "ωB97M-V_Gibbs_energy_at_1_bar_kJ_per_mol": {"298 K": 45, "500 K": 80, "700 K": 114}, "D3(BJ)_dispersion's_part_of_PBE0's_value_kJ_per_mol": -21.4}, "saddle_in_PBE0-D3(BJ)": {"imaginary_wavenumber_cm⁻¹": 557, "breaking": [{"bond": "O–H", "length_Å": 1.117, "order": 0.49}, {"bond": "Nb–N", "length_Å": 2.243, "order": 0.46}], "forming": [{"bond": "N–H", "length_Å": 1.409, "order": 0.35}, {"bond": "Nb–O", "length_Å": 2.337, "order": 0.27}], "moving_hydrogen's_intrinsic_charge_e": 0.33, "centre's_intrinsic_charge_e": 1.39, "atoms_Å": "Nb 0.000 0.000 0.000; C -3.115 -0.115 -2.645; C -1.750 -0.791 -2.521; C -1.934 -2.306 -2.433; C -0.886 -0.442 -3.733; N -1.096 -0.334 -1.331; H -3.744 -0.360 -1.788; H -3.002 0.970 -2.687; H -3.627 -0.441 -3.554; H -2.536 -2.564 -1.559; H -0.965 -2.803 -2.356; H -2.443 -2.687 -3.322; H -0.734 0.638 -3.789; H -1.359 -0.775 -4.660; H 0.093 -0.916 -3.648; C -3.154 -0.654 1.424; C -2.118 -0.171 2.418; N -0.754 -0.507 2.051; C 0.125 -0.319 3.196; C 1.556 -0.755 2.946; H -3.116 -1.741 1.318; H -2.994 -0.218 0.437; H -4.156 -0.384 1.762; H -2.341 -0.617 3.398; H -2.224 0.917 2.554; H -0.270 -0.898 4.044; H 0.114 0.730 3.528; H 2.034 -0.192 2.139; H 1.605 -1.808 2.669; H 2.154 -0.606 3.847; C -2.379 3.230 0.154; C -1.113 2.815 -0.579; N -0.236 1.957 0.197; C 0.362 2.598 1.357; C 1.169 3.851 1.048; H -2.951 2.350 0.453; H -2.163 3.816 1.049; H -3.009 3.842 -0.496; H -1.380 2.270 -1.482; H -0.569 3.712 -0.902; H -0.404 2.840 2.105; H 1.024 1.874 1.845; H 0.532 4.672 0.716; H 1.908 3.660 0.268; H 1.693 4.185 1.945; C 2.882 1.747 -1.775; C 2.880 0.860 -0.538; N 1.899 -0.206 -0.596; C 2.350 -1.367 -1.345; C 3.259 -2.280 -0.538; H 1.910 2.230 -1.887; H 3.076 1.165 -2.677; H 3.652 2.520 -1.703; H 3.879 0.432 -0.389; H 2.696 1.480 0.344; H 1.478 -1.939 -1.667; H 2.860 -1.046 -2.265; H 4.143 -1.749 -0.177; H 2.716 -2.672 0.321; H 3.603 -3.119 -1.148; O 0.018 -2.265 0.574; H -0.489 -1.738 1.418; H -0.626 -2.748 0.055"}}, "rates": {"method": "Transition-state theory for this one path, with no tunnelling or recrossing, for a free precursor molecule in 100 Pa of the co-reactant. It's capped where the step or its reverse would outrun the collisions of hard spheres 5 Å across. Where the two bind by over about 90 kJ/mol, most of the precursor can be held as their complex, and reacts more slowly than this. It's the forward rate alone, in the high-pressure limit, so a small molecule at a reactor's pressure can be far slower, and a surface far faster. The rates aren't checked against measurements, and an error of 10 kJ/mol changes one 8-fold at 300 °C. The methods share their entropies, whose error can be tenfold too, and isn't in the spread.", "200 °C": {"log10_of_the_rate_per_s": {"ωB97M-V": 1.7, "PBE0-D3(BJ)": 1.7, "r²SCAN-D4": 2.7, "ωB97M(2)": 1.7}, "spread_across_methods_in_powers_of_ten": 1.0, "in_ωB97M-V": {"set_by": "the saddle", "ΔH_kJ_per_mol": -9, "log10_of_the_prefactor_of_exp(−ΔH/RT)_per_s": 0.7}}, "300 °C": {"log10_of_the_rate_per_s": {"ωB97M-V": 1.7, "PBE0-D3(BJ)": 1.7, "r²SCAN-D4": 2.5, "ωB97M(2)": 1.7}, "spread_across_methods_in_powers_of_ten": 0.8, "in_ωB97M-V": {"set_by": "the saddle", "ΔH_kJ_per_mol": -9, "log10_of_the_prefactor_of_exp(−ΔH/RT)_per_s": 0.9}}, "400 °C": {"log10_of_the_rate_per_s": {"ωB97M-V": 1.7, "PBE0-D3(BJ)": 1.7, "r²SCAN-D4": 2.3, "ωB97M(2)": 1.7}, "spread_across_methods_in_powers_of_ten": 0.7, "in_ωB97M-V": {"set_by": "the saddle", "ΔH_kJ_per_mol": -8, "log10_of_the_prefactor_of_exp(−ΔH/RT)_per_s": 1.0}}}, "species": [{"species": "Nb(NtBu)(NEt2)3", "name": "(tert-butylimido)tris(diethylamido)niobium (TBTDEN)", "formula": "C16H39N4Nb", "spin": "singlet", "starts_relaxed": {"by the learned potential": 84, "by DFT, until clearly higher": 2}, "in_PBE0-D3(BJ)": {"bonds_to_the_centre": [{"ligand": "NtBu", "count": 1, "distances_Å": {"Nb–N": 1.756}, "bond_order": 2.06, "relaxed_force_constant_N_per_m": 684, "ligand's_intrinsic_charge_e": -0.38}, {"ligand": "NEt2", "count": 2, "distances_Å": {"Nb–N": 2.01}, "bond_order": 0.89, "relaxed_force_constant_N_per_m": 281, "ligand's_intrinsic_charge_e": -0.34}, {"ligand": "NEt2", "count": 1, "distances_Å": {"Nb–N": 1.999}, "bond_order": 0.92, "relaxed_force_constant_N_per_m": 300, "ligand's_intrinsic_charge_e": -0.31}], "angles_degrees": {"N–Nb–N": [107, 109, 111, 112]}, "centre's_charge_e": {"intrinsic": 1.34, "Bader": 2.4}, "dipole_moment_D": 1.06, "highest_filled_level_eV": -5.56, "orbital_gap_eV": 5.3, "zero_point_energy_kJ_per_mol": 1424.1, "entropy_at_298_K_J_per_mol_K": 792, "strongest_harmonic_infrared_bands_[cm⁻¹,km/mol]": [[1042, 164], [1317, 358], [3047, 241], [3122, 174], [3131, 310]], "atoms_Å": "Nb 0.000 0.000 0.000; C -3.038 -0.442 -2.545; C -1.797 -1.298 -2.291; C -2.213 -2.700 -1.848; C -0.970 -1.385 -3.575; N -1.001 -0.699 -1.261; H -3.644 -0.365 -1.641; H -2.750 0.565 -2.849; H -3.653 -0.880 -3.335; H -2.800 -2.650 -0.929; H -1.331 -3.312 -1.654; H -2.815 -3.189 -2.618; H -0.642 -0.390 -3.880; H -1.559 -1.821 -4.385; H -0.085 -2.003 -3.419; C -3.060 -0.617 1.594; C -1.850 -1.315 2.183; N -0.602 -0.693 1.788; C 0.426 -0.762 2.806; C 0.957 -2.163 3.068; H -3.014 -0.627 0.505; H -3.099 0.424 1.920; H -3.983 -1.114 1.903; H -1.874 -2.378 1.906; H -1.924 -1.285 3.279; H 0.044 -0.331 3.745; H 1.271 -0.124 2.514; H 1.378 -2.579 2.151; H 0.161 -2.827 3.409; H 1.736 -2.149 3.833; C -2.407 3.020 -0.733; C -0.962 2.733 -1.111; N -0.234 1.984 -0.106; C 0.141 2.742 1.072; C 1.229 3.780 0.836; H -2.945 2.084 -0.570; H -2.478 3.615 0.179; H -2.911 3.574 -1.529; H -0.941 2.158 -2.038; H -0.447 3.678 -1.328; H -0.738 3.230 1.518; H 0.487 2.041 1.844; H 0.905 4.547 0.131; H 2.128 3.313 0.430; H 1.490 4.281 1.770; C 3.725 1.109 -0.741; C 2.913 0.281 0.243; N 1.888 -0.544 -0.366; C 2.371 -1.565 -1.273; C 3.242 -2.623 -0.612; H 3.062 1.724 -1.353; H 4.316 0.479 -1.406; H 4.417 1.766 -0.209; H 3.589 -0.327 0.861; H 2.430 0.971 0.948; H 1.499 -2.046 -1.715; H 2.927 -1.114 -2.107; H 4.164 -2.203 -0.206; H 2.704 -3.109 0.204; H 3.523 -3.387 -1.340"}}, {"species": "H2O", "name": "water", "formula": "H2O", "smiles": "O", "spin": "singlet"}, {"species": "Nb(NtBu)(NEt2)2(OH)", "name": "(tert-butylimido)bis(diethylamido)(hydroxo)niobium", "formula": "C12H30N3NbO", "spin": "singlet", "starts_relaxed": {"by the learned potential": 60, "by DFT, until clearly higher": 2}, "in_PBE0-D3(BJ)": {"bonds_to_the_centre": [{"ligand": "NtBu", "count": 1, "distances_Å": {"Nb–N": 1.752}, "bond_order": 2.08, "relaxed_force_constant_N_per_m": 701, "ligand's_intrinsic_charge_e": -0.37}, {"ligand": "NEt2", "count": 2, "distances_Å": {"Nb–N": 1.985}, "bond_order": 0.95, "relaxed_force_constant_N_per_m": 316, "ligand's_intrinsic_charge_e": -0.29}, {"ligand": "OH", "count": 1, "distances_Å": {"Nb–O": 1.938}, "bond_order": 0.84, "relaxed_force_constant_N_per_m": 315, "ligand's_intrinsic_charge_e": -0.45}], "angles_degrees": {"N–Nb–N": [105, 106, 111], "N–Nb–O": [110, 111, 115]}, "centre's_charge_e": {"intrinsic": 1.42, "Bader": 2.46}, "dipole_moment_D": 0.32, "highest_filled_level_eV": -5.8, "orbital_gap_eV": 5.5, "zero_point_energy_kJ_per_mol": 1094.6, "entropy_at_298_K_J_per_mol_K": 689, "strongest_harmonic_infrared_bands_[cm⁻¹,km/mol]": [[1322, 388], [3011, 172], [3045, 189], [3120, 147], [3130, 243]], "atoms_Å": "Nb 0.000 0.000 0.000; C -3.607 0.195 -1.732; C -2.881 -0.923 -0.985; C -2.743 -2.145 -1.891; C -3.662 -1.298 0.274; N -1.574 -0.466 -0.613; H -4.597 -0.135 -2.055; H -3.037 0.496 -2.613; H -3.729 1.067 -1.087; H -3.726 -2.523 -2.181; H -2.205 -2.941 -1.374; H -2.191 -1.889 -2.797; H -3.149 -2.097 0.812; H -4.668 -1.640 0.021; H -3.745 -0.435 0.937; C 0.905 3.322 1.811; C 1.226 2.578 0.524; N 0.063 1.981 -0.109; C -0.788 2.909 -0.823; C -0.253 3.277 -2.199; H 1.809 3.754 2.244; H 0.199 4.135 1.635; H 0.464 2.639 2.538; H 1.952 1.789 0.761; H 1.748 3.244 -0.177; H -0.931 3.822 -0.231; H -1.772 2.453 -0.931; H 0.735 3.738 -2.138; H -0.918 3.985 -2.698; H -0.168 2.384 -2.822; C 0.546 -0.659 -3.644; C 1.055 -1.530 -2.507; N 1.294 -0.810 -1.271; C 2.684 -0.534 -0.968; C 3.353 0.478 -1.886; H 0.369 -1.256 -4.542; H 1.256 0.132 -3.891; H -0.395 -0.187 -3.355; H 0.325 -2.323 -2.321; H 1.983 -2.031 -2.812; H 3.255 -1.473 -0.974; H 2.754 -0.174 0.069; H 3.398 0.109 -2.912; H 4.376 0.678 -1.560; H 2.797 1.417 -1.889; O 0.376 -0.566 1.815; H -0.135 -1.076 2.439"}}, {"species": "HNEt2", "name": "diethylamine", "formula": "C4H11N", "smiles": "CCNCC", "spin": "singlet"}], "run_times": ["search over shapes, conformers and spins, with the learned potential OrbMol-v2, 4 runs (3 to 60 atoms): 13 to 2,487 s each on 4 vCPUs (AMD EPYC).", "PBE0-D3(BJ) relaxations and vibrations, in the DFT code (60 atoms): 1,360 s on 32 vCPUs (AMD EPYC).", "single points in four functionals, with PBE0's charges and bond orders, in the DFT code, 2 runs (60 to 63 atoms): 484 to 698 s each on 32 vCPUs (AMD EPYC, Intel Xeon).", "PBE0-D3(BJ) relaxations and vibrations, in the DFT code, 2 runs (3 to 16 atoms): 7 to 40 s each on 4 vCPUs (AMD EPYC).", "single points in four functionals, with PBE0's charges and bond orders, in the DFT code, 2 runs (3 to 16 atoms): 13 to 66 s each on 4 vCPUs (AMD EPYC).", "PBE0-D3(BJ) relaxations and vibrations, in the DFT code (47 atoms): 1,500 s on 16 vCPUs (AMD EPYC).", "single points in four functionals, with PBE0's charges and bond orders, in the DFT code (47 atoms): 473 s on 16 vCPUs (AMD EPYC).", "PBE0 single points without and with spin–orbit coupling, in the DFT code, 2 runs (47 to 60 atoms): 49 to 82 s each on 16 vCPUs (AMD EPYC).", "PBE0 single points without and with spin–orbit coupling, in the DFT code, 2 runs (3 to 16 atoms): 3 to 6 s each on 4 vCPUs (AMD EPYC).", "search for the saddle point, with the learned potential OrbMol-v2 (63 atoms): 5,648 s on 4 vCPUs (AMD EPYC).", "PBE0-D3(BJ) saddle search and vibrations, in the DFT code (63 atoms): 730 s on 32 vCPUs (AMD EPYC).", "PBE0 single points without and with spin–orbit coupling, in the DFT code (63 atoms): 47 s on 32 vCPUs (AMD EPYC)."]}